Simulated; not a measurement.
{"formula": "RbIn5S8", "space_group": "C2/m", "property": "point defect", "of": {"defect": "In on Rb's site"}, "method": {"name": "r²SCAN supercell at one k-point, searched from several starting structures in PBEsol, corrected for its size, and set against HSE06's band edges", "program": "VASP 6.6.1, with our DFT code for the band edges and the permittivity, and pydefect 0.10.1 for the correction"}, "notes": ["Charges from +2 to 0 were calculated, in a supercell of 56 atoms whose images lie 11.2 Å apart. There, at one mean-value k-point, away from Γ, VASP relaxed 13 defect structures with PBEsol, and then, with r²SCAN, the best at each charge that the defect held. A relaxation stops, often at its first step in the second functional, once it is predicted to gain under 4 meV more in the first or 8 meV in the second, and that gain is counted. One that runs out of steps may have up to 50 meV left. The size correction (after Kumagai and Oba) uses a static permittivity of 16 to 29 by axis.", "The remaining notes are on the crystal's structure and ground state.", "The gap in r²SCAN is typically 20 to 30% too narrow, by our tests."], "caution": "Some of these results are doubtful; see the notes after them.", "values": {"host_band_gap_eV": 2.33, "stable_charges": [2, 0], "further_charges_may_be_stable": true, "transition_levels": [{"charges": "+2/0", "above_valence_band_eV": 1.41, "below_conduction_band_eV": 0.92}], "formation_energy_with_fermi_level_at_valence_band_top_eV": {"+2": -2.42, "+1": -0.63, "0": 0.4}, "formation_energy_with_fermi_level_in_mid_gap_eV": -0.08, "growth_for_these_energies": {"favours_the_defect": "most", "chemical_potentials_from_elements_at_0_K_eV": {"In": -0.49, "Rb": -2.4}, "in_equilibrium_with": ["solid In₂S₃ from the Materials Project", "solid RbIn₇S₉ from OQMD"]}, "opposite_growth": {"chemical_potentials_from_elements_at_0_K_eV": {"In": -1.92, "Rb": -2.87}, "in_equilibrium_with": ["elemental S", "solid RbIn₃S₅ from the Materials Project"], "adds_to_formation_energy_eV": 0.95}, "capture_of_a_carrier": {"charge_before": 1, "captures": "electron", "zero_phonon_line_eV": 1.3, "relaxation_energy_eV": 1.17, "mean_phonon_energy_meV": null, "huang_rhys_factor": null, "classical_barrier_to_nonradiative_capture_eV": null, "emission_peak_if_radiative_eV": null, "emission_width_at_300_K_eV": null}}, "structure": {"cell": {"a": 19.122, "b": 3.883, "c": 9.346, "beta": 103.11}, "sites": [["Rb", "2a", 0, 0, 0], ["In", "2d", 0, 0.5, 0.5], ["In", "4i", 0.1484, 0, 0.4224], ["In", "4i", 0.2111, 0, 0.8389], ["S", "4i", 0.0837, 0, 0.6313], ["S", "4i", 0.2634, 0, 0.3469], ["S", "4i", 0.3345, 0, 0.0209], ["S", "4i", 0.4264, 0, 0.705]], "relaxed_in": "r²SCAN", "starting_structure": "a calculated one from the Materials Project"}, "ground_state": {"method": "r²SCAN", "program": "our DFT code", "energy_above_hull_meV_per_atom": 0, "magnetic_order": "none"}, "notes_on_the_results": {"notes": ["Aligned by the mean electrostatic potential, HSE06's valence-band top lies 0.36 eV below r²SCAN's, and its conduction-band bottom 0.05 eV above r²SCAN's, whose gap is 1.93 eV with the supercell's settings. Unless it is said below, a deep level stays put while those edges move, so its depth changes by that edge's shift.", "The level (+2/0) takes more than one electron at once (negative U), and there the charge +1 lies 0.38 eV higher.", "At a charge of +2, it has 5 S at 2.53 to 2.65 Å, where Rb had 10 S at 3.40 to 4.12 Å and 2 Rb at 3.88 Å (of which 2 Rb are now 4.52 to 4.55 Å away and 6 S are now 4.66 to 5.86 Å away), and lies 2.5 Å off the site. At a charge of 0, it has 5 S at 2.93 to 3.46 Å and 1 Rb at 4.03 Å, where Rb had 10 S at 3.40 to 4.12 Å and 2 Rb at 3.88 Å (of which 1 Rb is now 4.11 Å away and 5 S are now 3.66 to 5.14 Å away), and lies 1.1 Å off the site.", "At a charge of +1 the defect can capture an electron from the conduction-band bottom, which frees 1.30 eV. The atoms then rearrange, by 35.1 amu^½ Å in mass-weighted distance, and give 1.17 eV to phonons, so the emission peaks at 0.13 eV. Of that relaxation, 0.16 eV is the correction for the cell's size, mostly for the ions' polarisation beyond it. The motion and its forces are only those within the cell. An atom moves by 1.5 Å or more, so that distance is too long if a like site lies nearer. By the forces that set off that motion, the phonons' mean energy is 14 meV, and so the Huang–Rhys factor is 82. That makes the band 0.30 eV wide at half its height in the cold, and 0.59 eV at 300 K. The two states' parabolas cross 0.00 eV up, which is the classical barrier to capture without light. Any error in HSE06's gap passes into these energies. This capture is at the level (+1/0), 1.03 eV above the valence-band top and 1.30 eV below the conduction-band bottom. That isn't among the levels above, since the state at a charge of +1 misses being stable by 0.38 eV where it comes nearest. In that state, with one unpaired electron and 41% of the atoms' spin on one In, it has 5 S at 2.64 to 2.80 Å, where Rb had 10 S at 3.40 to 4.12 Å and 2 Rb at 3.88 Å (of which 2 Rb are now 4.30 to 4.33 Å away and 6 S are now 4.49 to 5.62 Å away), and lies 2.2 Å off the site. One pair of parabolas doesn't describe so long a move, so the phonons' energy, the Huang–Rhys factor and the barrier can't be trusted. By these energies so much of what the capture frees goes to phonons that it would hardly give light, so its peak and width are only for information. In our tests in GaN, this method's emission peaks were 0.15 to 0.9 eV too low.", "No run was made at a negative charge, since the search stops where PBEsol shows no level of the defect's own for more electrons, so such a state isn't ruled out.", "With the Fermi level less than 1.21 eV above the valence-band top its energy is below zero, so it would form until it had pushed the Fermi level back.", "At a charge of +2 it has moved so far that it is really an interstitial beside a vacancy. Only the nearest neighbours are listed, so longer bonds may be left out."], "on_the_method": {"known_error": "This sort of defect wasn't checked systematically, but donors' levels deeper than 0.1 eV were 0.4 eV from measured ones on average, and anion vacancies' 0.6 eV; formation energies were 0.5 eV off for Schottky and Frenkel pairs, nearly all in halides, and a like calculation of neutral oxygen vacancies was 0.8 eV off."}}, "run_times": {"this_property": ["Our DFT code, r²SCAN single point (14 atoms, 24 k-points): 11 s on 4 vCPUs (Intel Xeon).", "Our DFT code, HSE06 single point with band energies (14 atoms, 36 k-points, bands at 3 k-points): 2.3 min on 16 vCPUs (Intel Xeon).", "Our DFT code, r²SCAN single point with band energies (14 atoms, 60 k-points, bands at 4 k-points): 16 s on 4 vCPUs (Intel Xeon).", "Our DFT code, r²SCAN DFPT Γ-point phonons, permittivity and Born charges with their ground state (14 atoms, 60 k-points, further k-points of its own for the field's response): 54 s on 16 vCPUs (AMD EPYC).", "Our DFT code, r²SCAN DFPT Γ-point phonons with their ground state (14 atoms, 192 k-points): 65 s on 16 vCPUs (AMD EPYC).", "pydefect, finite-size charge corrections, 10 runs: 2 s each on 4 vCPUs, summing to 20 s.", "Its runs, timed or not, include those on the perfect crystal, and any on an element, but not those behind its hull of competing phases."]}}